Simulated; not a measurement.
{"formula": "CsRb2MoF6", "space_group": "P2_1/c", "property": "electric field gradients and quadrupole couplings", "method": {"name": "r²SCAN+U (U = 2.7 eV on Mo)", "program": "dft", "known_error": "In our tests on 74 crystals, none a known magnet or with a U, 83 quadrupole couplings lay typically 10% from the measured ones, but small ones can be far off, and in four salts with nearly degenerate d orbitals Fe's Mössbauer splittings were mostly 1.6 to 3 times too large."}, "notes": ["The gradients are for atoms at rest. Vzz is the tensor's principal value of largest size. A coupling is the size of eQVzz/h, for the isotope's tabulated quadrupole moment Q (Stone, IAEA, INDC(NDS)-0833, 2021). A site's number counts its element's sites in the structure's order.", "The gradients are those of the magnetic state, whose order, uneven filling of the orbitals or slight distortion can give a site a gradient or an asymmetry that the structure's symmetry forbids. Where it makes a site's atoms differ, the largest is given. An NQR line leaves out the hyperfine field of that order, which would split it.", "The remaining notes are on the crystal's structure and ground state.", "The gap in r²SCAN+U may be too narrow, but a U on Mo or W can also open a gap in a crystal that is really a metal.", "r²SCAN+U can choose the wrong magnetic order, or give one to a crystal that really has none."], "caution": "Some of these results are doubtful; see the notes after them.", "values": {"sites": {"Cs": {"Vzz_1e21_V_per_m2": -8.04, "asymmetry": 0.4, "isotope": "133Cs", "quadrupole_coupling_size_MHz": 0.667, "highest_NQR_line_MHz": 0.14}, "Rb": {"Vzz_1e21_V_per_m2": 3.47, "asymmetry": 0.94, "Vzz_axis": "at 70° to its shortest bond (to F)", "isotope": "87Rb", "quadrupole_coupling_size_MHz": 11.2, "highest_NQR_line_MHz": 6.37}, "Mo": {"Vzz_1e21_V_per_m2": 0.99, "asymmetry": 0.45, "isotope": "95Mo", "quadrupole_coupling_size_MHz": 0.525, "highest_NQR_line_MHz": 0.152}, "F1": {"Vzz_1e21_V_per_m2": 6.54, "asymmetry": 0.15}, "F2": {"Vzz_1e21_V_per_m2": 6.92, "asymmetry": 0.11}, "F3": {"Vzz_1e21_V_per_m2": 6.89, "asymmetry": 0.04}}}, "structure": {"cell": {"a": 6.509, "b": 6.944, "c": 11.154, "beta": 124.31}, "sites": [["Cs", "2a", 0, 0, 0], ["Rb", "4e", 0.2234, 0.0479, 0.7398], ["Mo", "2d", 0.5, 0, 0.5], ["F", "4e", 0.2014, 0.1598, 0.4635], ["F", "4e", 0.2647, 0.7379, 0.9134], ["F", "4e", 0.4137, 0.0794, 0.2974]], "relaxed_in": "r²SCAN+U (U = 2.7 eV on Mo)", "starting_structure": "a calculated one from the Alexandria database"}, "ground_state": {"method": "r²SCAN+U", "program": "dft", "energy_above_hull_meV_per_atom": 25, "magnetic_order": "ferromagnetic", "kind_of_order_is_decided_in_this_method": false}, "notes_on_the_results": {"notes": ["Where the asymmetry is near 1, Vzz's sign and axis say little.", "The remaining notes are on the crystal's structure and ground state.", "The magnetic order is undecided, since the lowest states are too close to rank with confidence.", "The gap depends on the order: in r²SCAN+U and on the same k-points, another state, with opposed spins and no net moment, has a gap that is 0.08 eV wider."]}, "run_times": {"this_property": ["r²SCAN+U single point with electric field gradients (20 atoms, 100 k-points, spin-polarised): 38 s on 16 vCPUs (Intel Xeon)."]}}